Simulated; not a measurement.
{"formula": "FeMo2S4", "space_group": "C2/c", "property": "orbital make-up of the electronic states", "method": {"name": "r²SCAN, with Löwdin's projections of the states", "program": "our DFT code", "known_error": "In our tests on 61 crystals, our DFT code and VASP agreed within 0.05 eV on a centre and 1 point on a share nine times in ten, but another choice of orbitals often changes a share by 10 to 60% of itself, and typically moves a centre by 0.1 eV, or by 0.3 for an early metal's d and 0.7 for a metal's p."}, "notes": ["Our DFT code projects the states on free atoms' orbitals, made orthogonal by Löwdin's method, and our own script averages over energy, so counts and shares are approximate.", "A shell's centre is the mean energy of the middle 80% of its filled states, over all its element's atoms, and its marks are the means around their 10% and 90% points. Its count includes its share of the bonds, so a formally empty shell has one too.", "Energies are from the valence-band top, and states are counted down to −12 eV, or −17 for Mo 4d and S 3p. A shell may have gaps between its marks, so its centre is a mean and needn't be a level. Weight in a distant band can pull a mark far out, and the centre too.", "The shares of the highest filled and the lowest empty state are means over any states that are degenerate with them. Those within 0.3 eV can differ, since a flatter band nearby can outweigh that state.", "The rest of the states lies in shells that aren't named, such as most elements' outer s, or in no orbital, as between the atoms. Most metals' empty p shells aren't projected on, so their neighbours' counts and shares take in part of that weight.", "The remaining notes are on the crystal's structure and ground state.", "r²SCAN's large moments can open a gap in a chalcogenide or pnictide of Fe, Co or Ni that is really a metal, as FeSe is, though a real gap may also be over twice as wide.", "r²SCAN can choose the wrong magnetic order, or give one to a crystal that really has none.", "r²SCAN puts the magnetic metals Cr, Fe and Co too low in energy beside many of their compounds, so this crystal's energy above the hull may be too high."], "structure": {"cell": {"a": 11.9, "b": 6.557, "c": 13.024, "beta": 114.92}, "sites": [["Fe", "8f", 0.241, 0.1232, 0.2496], ["Mo", "8f", 0.0897, 0.1512, 0.9923], ["Mo", "8f", 0.0985, 0.4009, 0.4939], ["S", "8f", 0.0177, 0.1283, 0.1344], ["S", "8f", 0.0387, 0.3807, 0.6466], ["S", "8f", 0.2348, 0.133, 0.8872], ["S", "8f", 0.2471, 0.3797, 0.3948]], "relaxed_in": "r²SCAN", "starting_structure": "a measured one from the Crystallography Open Database"}, "values": {"filled_shells": {"Fe 3d": {"electrons_per_atom": 6.4, "centre_eV": -3.21, "lower_mark_eV": -5.5, "upper_mark_eV": -0.6}, "Mo 4d": {"electrons_per_atom": 5.2, "centre_eV": -3.26, "lower_mark_eV": null, "upper_mark_eV": -0.6}, "S 3p": {"electrons_per_atom": 4.5, "centre_eV": -4.47, "lower_mark_eV": -6.6, "upper_mark_eV": -1.9}}, "shares_within_0.3_eV_of_the_valence_band_top_percent": {"Mo 4d": 67, "S 3p": 15, "Fe 3d": 13, "the rest": 5}, "shares_within_0.3_eV_of_the_conduction_band_bottom_percent": {"Fe 3d": 61, "Mo 4d": 25, "S 3p": 7, "the rest": 6}, "shares_of_the_highest_filled_state_percent": {"Mo 4d": 78, "S 3p": 14, "Fe 3d": 1, "the rest": 8}, "shares_of_the_lowest_empty_state_percent": {"Fe 3d": 69, "Mo 4d": 18, "S 3p": 6, "the rest": 7}}, "ground_state": {"method": "r²SCAN", "program": "our DFT code", "energy_above_hull_meV_per_atom": 69, "magnetic_order": "antiferromagnetic"}, "notes_on_the_results": {"notes": ["Part of Mo 4d lies far down, among the s bands, which pull its lower mark down to −8.3 eV, so that isn't given as a value.", "The remaining notes are on the crystal's structure and ground state.", "The crystal's relaxation began in space group Cc with 28 atoms in the primitive cell, and ended within 0.03 Å of the higher symmetry of space group C2/c."]}, "run_times": {"this_property": ["Our DFT code, r²SCAN single point with density of states (28 atoms, 6×6×6 k-mesh, 10×10×10 k-mesh for the density of states, spin-polarised): 12 min on 16 vCPUs (AMD EPYC)."]}}